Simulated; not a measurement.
{"formula": "V2FeRuAs2", "space_group": "Pm", "property": "effective masses", "method": {"name": "r²SCAN without spin–orbit coupling or phonons, as the bare bands' conductivity masses, averaged over each edge's carriers at 300 K", "program": "The DFT code and BoltzTraP2 26.3.1", "known_error": "We have no test on the edges of a gap that may lie between d levels, whose masses depend strongly on the functional."}, "notes": ["A carrier's mass is the harmonic mean over directions.", "The distance to the next band is the least at one k-point, among the states within 0.1 eV of the edge.", "The remaining notes are on the crystal's structure and ground state.", "r²SCAN puts the magnetic metals Cr, Fe and Co too low in energy beside many of their compounds, so one that has been made can seem unstable, most of all where that element is among its competing phases."], "caution": "Some of these results are doubtful; see the notes after them.", "structure": {"cell": {"a": 6.881, "b": 3.948, "c": 13.185, "beta": 99.61}, "sites": [["V", "1a", 0, 0, 0], ["V", "1a", 0.2405, 0, 0.7501], ["V", "1a", 0.488, 0, 0.486], ["V", "1a", 0.7533, 0, 0.2479], ["V", "1b", 0.236, 0.5, 0.2465], ["V", "1b", 0.4799, 0.5, 0.9936], ["V", "1b", 0.7394, 0.5, 0.7453], ["V", "1b", 0.9894, 0.5, 0.4861], ["Fe", "1a", 0.0566, 0, 0.1856], ["Fe", "1a", 0.2993, 0, 0.9336], ["Fe", "1a", 0.8053, 0, 0.4275], ["Fe", "1b", 0.3013, 0.5, 0.4261], ["Ru", "1a", 0.5505, 0, 0.679], ["Ru", "1b", 0.0521, 0.5, 0.6812], ["Ru", "1b", 0.555, 0.5, 0.1828], ["Ru", "1b", 0.8035, 0.5, 0.9349], ["As", "1a", 0.1177, 0, 0.3682], ["As", "1a", 0.355, 0, 0.1173], ["As", "1a", 0.6023, 0, 0.8711], ["As", "1a", 0.8616, 0, 0.608], ["As", "1b", 0.1242, 0.5, 0.8733], ["As", "1b", 0.3595, 0.5, 0.6072], ["As", "1b", 0.6186, 0.5, 0.373], ["As", "1b", 0.8805, 0.5, 0.1256]], "relaxed_in": "r²SCAN", "starting_structure": "a calculated one from the Open Quantum Materials Database"}, "values": {"electron_mass_mₑ": 0.56, "electron_masses_by_direction_mₑ": {"at 23° from [101]": 0.57, "across that direction": 0.56}, "electron_density_of_states_mass_mₑ": 0.99, "effective_density_of_conduction_states_at_300_K_per_cm3": 2.5e+19, "conduction_bottom_at": "Γ", "distance_to_the_next_conduction_band_eV": 0.0, "hole_mass_mₑ": 1.1, "hole_masses_by_direction_mₑ": {"at 13° from the normal to the bc plane": 0.94, "along b": 1.1, "at 13° from c": 1.4}, "hole_density_of_states_mass_mₑ": 1.5, "effective_density_of_valence_states_at_300_K_per_cm3": 4.4e+19, "valence_top_at": "Γ", "distance_to_the_next_valence_band_eV": 0.04}, "ground_state": {"method": "r²SCAN", "program": "dft", "energy_above_hull_meV_per_atom": 47, "magnetic_order": "none"}, "notes_on_the_results": {"notes": ["The gap of these bands, 0.40 eV, is well under HSE06's with spin–orbit coupling, 1.22, but HSE06 can overstate the gaps of such compounds, so either may be the nearer.", "The remaining notes are on the crystal's structure and ground state.", "In r²SCAN, a gap as narrow as this crystal's is often half the real one, or less."]}, "run_times": {"this_property": ["r²SCAN single point with band energies, 6 runs (24 atoms, 70 k-points): from 24 s (bands at 17 k-points) to 2.7 min (bands at 320 k-points) on 16 vCPUs, summing to 9.7 min.", "BoltzTraP2, band interpolation and Boltzmann transport (24 atoms, 11 bands, 544 irreducible k-points): 40 s on 4 vCPUs (AMD EPYC).", "Together these used 2.6 vCPU-hours."]}}